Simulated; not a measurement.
{"formula": "Sc4TiTa3N8", "space_group": "R-3m", "property": "plasma frequency and Fermi velocity", "method": {"name": "r²SCAN", "program": "The DFT code and BoltzTraP2 26.3.1", "known_error": "In our tests on 28 metals, its plasma frequencies missed the measured ones by 13% in the median and were mostly too high, most of all in the magnets Fe and FeSn, at 1.7 and 2.6 times the measured."}, "notes": ["BoltzTraP2 interpolated the bands from 13888 irreducible k-points. The sums over the Fermi surface are at 300 K, without spin–orbit coupling. The plasma frequency is Drude's, unscreened. All electrons are taken to have one mean free path λ, which isn't calculated. Correlations that make electrons heavier are left out."], "values": {"plasma_frequency_eV": 6.06, "rms_fermi_velocity_1e5_m_per_s": 6.78, "resistivity_times_mean_free_path_1e-16_ohm_m2": 9.61, "lowest_plasma_frequency_eV": 4.97, "highest_plasma_frequency_eV": 6.53, "resistivity_times_mean_free_path_along_best_axis_1e-16_ohm_m2": 8.37, "resistivity_times_mean_free_path_along_worst_axis_1e-16_ohm_m2": 13.7}, "structure": {"cell": {"a": 6.208, "c": 15.395}, "sites": [["Sc", "3a", 0, 0, 0], ["Sc", "9e", 0.5, 0, 0], ["Ti", "3b", 0, 0, 0.5], ["Ta", "9d", 0.5, 0, 0.5], ["N", "6c", 0, 0, 0.248], ["N", "18h", 0.1662, 0.8338, 0.5803]], "relaxed_in": "r²SCAN", "starting_structure": "a calculated one from the Alexandria database"}, "ground_state": {"method": "r²SCAN", "program": "dft", "energy_above_hull_meV_per_atom": 102, "magnetic_order": "none"}, "notes_on_the_results": {"notes": ["The plasma frequency is 6.53 eV in the ab plane and 4.97 along c, with a root mean square of 6.06. On their own k-mesh, these sums have 0.33 states per eV and atom at the Fermi level.", "The resistivity times λ is 8.37 × 10⁻¹⁶ Ω m² in the ab plane and 13.7 along c, with a harmonic mean of 9.61."]}, "run_times": {"this_property": ["r²SCAN single point with band energies, 27 runs (16 atoms, 320 k-points): from 7 s (bands at 49 k-points) to 60 s (bands at 1,389 k-points) on 16 vCPUs (AMD EPYC), summing to 14 min.", "BoltzTraP2, band interpolation and Boltzmann transport, 5 runs (16 atoms): from 6 s (5 bands, 146 irreducible k-points) to 35 s (7 bands, 2,255 irreducible k-points) on 4 vCPUs (Intel Xeon), summing to 67 s.", "BoltzTraP2, band interpolation and Boltzmann transport, 2 runs (16 atoms, 7 bands): 2.5 min (6,644 irreducible k-points) and 14 min (13,888 irreducible k-points) on 32 vCPUs (Intel Xeon).", "Together these used 12 vCPU-hours."]}}